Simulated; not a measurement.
{"fragment": "(CH3)3CNH2", "formula": "C4H11N", "face": "Ru(0001)", "about": "Part of a network of reactions for the thermal atomic layer deposition of Ru on itself. The slab was cut from the crystal at rev-vdW-DF2's lattice (a = 2.711, c = 4.276 Å), and is 6.4 Å thick, with its lowest 50% of atoms held. In rev-vdW-DF2's tests of this slab with Cl, CO and an adatom, a finer k-mesh than the energies' moved an energy of adsorption by up to 0.01 eV (0.5%), a wider cell (where the site was the same) by 0.01 eV (0.6%), and more held layers by 0.07 eV (3.3%), where the percentages are of those energies' mean size.", "method": "Plane-wave PAW DFT. rev-vdW-DF2 made the structures and vibrations, from starts that learned potentials proposed, and r²SCAN+rVV10, optB88-vdW and RPBE are single points on those structures. optB88-vdW is close kin to rev-vdW-DF2, so their agreement shows little, and RPBE has no dispersion, so it binds large fragments too weakly. A star marks what is adsorbed. Each fragment is alone in its cell on a clean face, where a film that grows is crowded and rough. Energies are electronic, with no zero-point energy unless they say so. The slab is Ru64, with its lowest 32 atoms held, in a cell of 1.02 nm² by 25 Å, with a dipole correction. Its k-mesh is 2×2 shifted for structures and 3×3 shifted for energies, which are extrapolated from a Gaussian smearing of 0.2 eV. Each energy had a search for lower electronic states. rev-vdW-DF2's also tested for a magnet, and the other methods have spin only where it found one. Free molecules and solids were relaxed in rev-vdW-DF2 too, in cells and meshes of their own, and each method has one cutoff for them and the slab. Atoms count as bonded within 1.22 times the sum of their covalent radii plus 0.1 Å, and hollows of different stacking aren't told apart. Wavenumbers are with the slab held still, so by the reduced mass the stretch of a bond to one of its atoms is too low, by up to about half where that atom is much the lighter.", "search": "The learned potential PET-MAD relaxed 112 starts, which were made by docking it at random sites. It then tried 96 changes to the lowest. Another learned potential relaxed 144 more starts. DFT relaxed 2 of the proposed structures.", "known_errors": ["Against 9 binding energies of H, O and small molecules on Ru, Rh and Ir, derived from measurements, the mean absolute error was 0.33 eV (29% of the mean size) in rev-vdW-DF2, 0.49 (43%) in r²SCAN+rVV10, 0.33 (29%) in optB88-vdW and 0.29 (25%) in RPBE. In rev-vdW-DF2, all of them were too strong. RPBE's error is mostly that of NH₃ and two alkanes, which it binds too weakly or not at all. In rev-vdW-DF2, 7 differences between them of over 0.2 eV (0.61 on average) were 25% off, and 100% had the right sign. So rev-vdW-DF2 missed our pass mark (0.2 eV and 25%, with differences under 50% off and 85% right in sign). Trends between faces are barely tested. No measured case had a halogen, a precursor or a large ligand, or was on Mo or a compound.", "A random 75 early fragments were searched again, about three times as hard and from another seed. In rev-vdW-DF2 that found a state over 0.1 eV lower (3% of a mean formation energy) in 6 of them, by at most 0.8 eV. The larger ones among them had had about 50 to 65 starts on PET-MAD, where later ones have 112."], "adsorption_energy_eV": {"reaction": "(CH3)3CNH2(g) → (CH3)3CNH2*", "rev-vdW-DF2": -1.44, "r²SCAN+rVV10": -1.65, "optB88-vdW": -1.48, "RPBE": -0.3, "range": "1.35 eV, 111% of their mean size (0.21 eV without RPBE)", "signs": "agree"}, "formation_energy_eV": {"reaction": "4 CH4(g) + NH3(g) → (CH3)3CNH2* + 4 H2(g)", "rev-vdW-DF2": 1.16, "r²SCAN+rVV10": 1.28, "optB88-vdW": 1.12, "RPBE": 3.02, "range": "1.90 eV, 116% of their mean size (0.16 eV without RPBE)", "signs": "agree"}, "desorption": {"about": "Whole, by detailed balance with an ideal gas, assuming that every collision sticks with no barrier, on 15 sites a nm². It may react sooner. The adsorbate's atoms vibrate harmonically on a rigid slab, with imaginary modes and those under 50 cm⁻¹ raised to that, which understates the entropy of what is loosely bound.", "°C": [200, 300, 400], "rev-vdW-DF2_zero_point_change_on_adsorbing_eV": 0.02, "free_energy_of_adsorption_at_10_Pa_eV": {"rev-vdW-DF2": [-0.14, 0.12, 0.37], "r²SCAN+rVV10": [-0.36, -0.1, 0.16], "optB88-vdW": [-0.19, 0.07, 0.32]}, "log10_rate_constant_per_s": {"rev-vdW-DF2": [2.4, 4.9, 6.7], "r²SCAN+rVV10": [0.2, 3.1, 5.1], "optB88-vdW": [1.9, 4.5, 6.3], "range": [2.2, 1.8, 1.6]}, "unbound_at_this_structure_or_too_weakly_bound_for_a_rate_in": ["RPBE"]}, "in_rev-vdW-DF2": {"bonded": "N to 1 Ru", "bonds_to_the_slab_Å": {"N14–Ru(s)": [2.23]}, "own_bonds_Å": {"C1–C5": 1.54, "C5–C6": 1.52, "C5–C10": 1.52, "C5–N14": 1.51}, "bader_charge_e": 0.12, "bader_charges_e": {"C1": 0.02, "C5": 0.32, "C6": 0.01, "C10": 0.01, "N14": -0.96}, "work_function_eV": {"clean": 5.3, "with_it": 4.0}, "d_band_centre_of_the_bonded_atoms_when_clean_eV": -1.46, "largest_move_of_a_slab_atom_Å": 0.07, "wavenumbers_cm-1": "36 50 57 99 128 189 236 282 286 324 357 394 430 517 577 731 855 903 915 916 975 997 1072 1101 1162 1231 1297 1336 1341 1371 1386 1398 1412 1430 1443 1453 1551 2810 2818 2935 2963 2967 3001 3010 3011 3018 3266 3332", "structure_Å": "C1 0.00 0.00 4.73; H2 0.89 0.64 4.83; H3 0.00 -0.71 5.57; H4 -0.90 0.63 4.81; C5 0.02 -0.76 3.39; C6 1.28 -1.60 3.29; H7 1.28 -2.20 2.35; H8 2.19 -0.99 3.29; H9 1.33 -2.32 4.12; C10 -1.23 -1.62 3.26; H11 -1.20 -2.22 2.33; H12 -2.15 -1.01 3.24; H13 -1.30 -2.33 4.10; N14 0.02 0.28 2.30; H15 -0.79 0.89 2.43; H16 0.84 0.89 2.43; Ru(s) 0.03 0.06 0.07"}, "run_times": ["a search for a fragment's poses with the learned potential PET-MAD (80 atoms): 494 s on 16 vCPUs (AMD EPYC).", "relaxations with a learned potential, and not DFT (80 atoms): 36 s on one shared H100.", "rev-vdW-DF2 relaxation of a slab, 3 runs (64 to 80 atoms): 29 to 250 s each on 16 vCPUs (AMD EPYC).", "rev-vdW-DF2 single point on a slab, with a search for lower electronic states, 3 runs (64 to 80 atoms): 18 to 363 s each on 16 vCPUs (AMD EPYC).", "r²SCAN+rVV10 single point on a slab, with a search for lower electronic states, 2 runs (64 to 80 atoms): 115 to 199 s each on 16 vCPUs (AMD EPYC).", "optB88-vdW single point on a slab, with a search for lower electronic states, 2 runs (64 to 80 atoms): 35 to 61 s each on 16 vCPUs (AMD EPYC).", "RPBE single point on a slab, with a search for lower electronic states, 2 runs (64 to 80 atoms): 31 to 60 s each on 16 vCPUs (AMD EPYC).", "rev-vdW-DF2 force constants of an adsorbate by finite differences in the DFT code, 3 runs (80 atoms): 541 to 704 s each on 16 vCPUs (AMD EPYC)."]}